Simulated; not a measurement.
{"formula": "Eu2PdH4", "space_group": "Pnma", "property": "Bader charges", "method": {"name": "r²SCAN, with Bader's analysis of the density", "program": "our DFT code", "known_error": "In our tests on over 100 crystals, our DFT code's and VASP's mean charges of an element differed by 0.01 e in the median, and by about 0.3 e at most, in perchlorates, where our DFT code's match a calculation with all the electrons."}, "notes": ["A Bader charge is not an oxidation state: in a salt it's usually smaller, and in an alloy it also counts how the atoms share the space.", "Our own script averages the atoms' charges, and gives any maximum of the density on a bond between two like atoms of a non-metal or metalloid to those atoms.", "The remaining notes are on the crystal's structure and ground state.", "r²SCAN can make the volume of a compound of divalent Eu 5% too small.", "r²SCAN puts europium's filled 4f states too high, so the real gap may be much wider than r²SCAN's.", "r²SCAN can choose the wrong magnetic order, or give one to a crystal that really has none."], "structure": {"cell": {"a": 7.444, "b": 5.382, "c": 9.489}, "sites": [["Eu", "4c", 0.0093, 0.25, 0.1692], ["Eu", "4c", 0.3505, 0.25, 0.9092], ["Pd", "4c", 0.2612, 0.25, 0.5853], ["H", "4c", 0.173, 0.25, 0.4071], ["H", "4c", 0.4989, 0.25, 0.6024], ["H", "8d", 0.1758, 0.5257, 0.6571]], "relaxed_in": "r²SCAN", "starting_structure": "a measured one, of the deuterated compound, from the Crystallography Open Database"}, "values": {"mean_charges_e": {"Eu": 1.36, "Pd": -0.61, "H": -0.53}, "mean_basin_volumes_Å3": {"Eu": 20.3, "Pd": 21.7, "H": 8.2}}, "ground_state": {"method": "r²SCAN", "program": "our DFT code", "energy_above_hull_meV_per_atom": 26, "magnetic_order": "ferromagnetic"}, "run_times": {"this_property": ["Our DFT code, r²SCAN single point with Bader charges (28 atoms, 108 k-points, spin-polarised): 61 s on 16 vCPUs (AMD EPYC)."]}}